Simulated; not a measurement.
{"formula": "HfS2", "space_group": "R-3m", "property": "point defect", "of": {"defect": "S vacancy", "site": ["S", "6c", 0, 0, 0.2106]}, "method": {"name": "r²SCAN+rVV10 supercell at one k-point, searched from several starting structures in PBEsol, corrected for its size, and set against HSE06's band edges", "program": "VASP 6.6.1, with our DFT code for the band edges and the permittivity, and pydefect 0.10.1 for the correction", "known_error": "Seven anion vacancies' levels were 0.6 eV from measured ones on average; formation energies were 0.5 eV off for Schottky and Frenkel pairs, nearly all in halides, and a like calculation of neutral oxygen vacancies was 0.8 eV off."}, "notes": ["Charges from +2 to −2 were calculated, in a supercell of 48 atoms whose images lie 9.6 Å apart. There, at one mean-value k-point, away from Γ, VASP relaxed twelve defect structures with PBEsol, and then, with r²SCAN+rVV10, the best at each charge that the defect held. A relaxation stops, often at its first step in the second functional, once it is predicted to gain under 4 meV more in the first or 8 meV in the second, and that gain is counted. One that runs out of steps may have up to 50 meV left. The size correction (after Kumagai and Oba) uses a static permittivity of 5 to 36 by axis. Of two sites it is on the one that is lowest at a charge of +2, by 0.04 eV in PBEsol. Its other charges were started only there, and on another site its levels may differ.", "The remaining notes are on the crystal's structure and ground state.", "The gap in r²SCAN+rVV10 is typically 20 to 30% too narrow, by our tests."], "caution": "Some of these results are doubtful; see the notes after them.", "values": {"host_band_gap_eV": 1.82, "stable_charges": [2, 1, 0], "further_charges_may_be_stable": true, "transition_levels": [{"charges": "+2/+1", "above_valence_band_eV": 1.46, "below_conduction_band_eV": 0.36}, {"charges": "+1/0", "above_valence_band_eV": null, "below_conduction_band_eV": null}], "formation_energy_with_fermi_level_at_valence_band_top_eV": {"+2": -0.72, "+1": 0.73, "0": null}, "formation_energy_with_fermi_level_in_mid_gap_eV": 1.09, "growth_for_these_energies": {"favours_the_defect": "most", "chemical_potentials_from_elements_at_0_K_eV": {"S": -1.84}, "in_equilibrium_with": ["solid Hf₅S₈ (structure by analogy)"]}, "opposite_growth": {"chemical_potentials_from_elements_at_0_K_eV": {"S": -0.17}, "in_equilibrium_with": ["solid HfS₃ from the Materials Project"], "adds_to_formation_energy_eV": 1.67}, "unpaired_electrons": {"+2": 0, "+1": 1}, "capture_of_a_carrier": {"charge_before": 1, "captures": "hole", "zero_phonon_line_eV": 1.46, "relaxation_energy_eV": 0.2, "mean_phonon_energy_meV": null, "huang_rhys_factor": null, "classical_barrier_to_nonradiative_capture_eV": null, "emission_peak_if_radiative_eV": 1.25, "emission_width_at_300_K_eV": 0.24}}, "structure": {"cell": {"a": 3.632, "c": 35.655}, "sites": [["Hf", "6c", 0, 0, 0.0824], ["S", "6c", 0, 0, 0.2106], ["S", "6c", 0, 0, 0.3755]], "relaxed_in": "r²SCAN+rVV10", "starting_structure": "a calculated one from the Alexandria database"}, "ground_state": {"method": "r²SCAN+rVV10", "program": "our DFT code", "energy_above_hull_meV_per_atom": 0, "magnetic_order": "none"}, "notes_on_the_results": {"notes": ["Aligned by the mean electrostatic potential, HSE06's valence-band top lies 0.31 eV below r²SCAN+rVV10's, and its conduction-band bottom 0.19 eV above r²SCAN+rVV10's, whose gap is 1.32 eV with the supercell's settings. These values leave out spin–orbit coupling, which hardly changes the ground state's gap. Unless it is said below, a deep level stays put while those edges move, so its depth changes by that edge's shift.", "The level (+1/0) isn't given: a further electron may well be held like the one before it, but this method can't show how deeply. It isn't known whether the defect can turn negative.", "At a charge of +2, its 3 nearest Hf (at first 2.54 Å away) move about 0.35 Å outwards. At a charge of +1, with one unpaired electron and 92% of the atoms' spin on eight Hf, its 3 nearest Hf (at first 2.54 Å away) move about 0.35 Å outwards.", "At a charge of +1 the defect can capture a hole from the valence-band top, which frees 1.46 eV. The atoms then move, by 1.2 amu^½ Å in mass-weighted distance, and give 0.20 eV to phonons, so the emission peaks at 1.25 eV. Of that relaxation, 0.17 eV is the correction for the cell's size, mostly for the ions' polarisation beyond it. The motion and its forces are only those within the cell. They relax too little within the cell for the phonons' energy to be told from noise, but by a classical estimate the band is 0.24 eV wide at half its height at 300 K. As it came, that energy is 29 meV, for a Huang–Rhys factor of 7.0, which is only for information. The two states' parabolas cross 1.9 eV up, which is the classical barrier to capture without light. Any error in HSE06's gap passes into these energies. With so little relaxation the barrier can't be told from noise either. In our tests in GaN, this method's emission peaks were 0.15 to 0.9 eV too low.", "These further numbers aren't settled. By r²SCAN+rVV10's own states, at +2, +1, 0, −1 and −2, (+1/0) lies 0.33 eV inside the conduction band. A carrier in a wide orbital is counted from its band edge there, and moves with it from r²SCAN to HSE06. The energy of so spread an electron depends on the cell. At its one k-point, the perfect crystal's lowest empty level lies 0.23 eV above the conduction-band bottom.", "These numbers aren't settled, and are only for information. With the Fermi level at the valence-band top, the formation energy came out at 2.53 eV or less at a charge of 0. A bound isn't a run's energy, but that of the next charge with a weakly bound carrier added.", "With the Fermi level at the valence-band top, the formation energy is 6.73 eV at a charge of −2. By these runs that charge is never stable, and in a larger cell the defect may not keep it.", "With the Fermi level less than 0.36 eV above the valence-band top its energy is below zero, so it would form until it had pushed the Fermi level back."]}, "run_times": {"this_property": ["Our DFT code, r²SCAN single point, 2 runs (6 atoms): 6 s (100 k-points) and 9 s (338 k-points) on 4 vCPUs (AMD EPYC).", "Our DFT code, r²SCAN single point with band energies, 4 runs (6 atoms): from 6 s (100 k-points, bands at 39 k-points) to 9 s (100 k-points, bands at 61 k-points) on 4 vCPUs (AMD EPYC), summing to 29 s.", "Our DFT code, HSE06 single point with band energies, 2 runs (6 atoms, 128 k-points): 23 s (bands at 1 k-point) and 40 s (bands at 2 k-points) on 16 vCPUs (AMD EPYC).", "Our DFT code, r²SCAN DFPT Γ-point phonons, permittivity and Born charges with their ground state (6 atoms, 128 k-points, further k-points of its own for the field's response): 25 s on 16 vCPUs (AMD EPYC).", "pydefect, finite-size charge corrections, 15 runs: 2 to 4 s each on 4 vCPUs, summing to 41 s.", "Its runs, timed or not, include those on the perfect crystal, and any on an element, but not those behind its hull of competing phases."]}}